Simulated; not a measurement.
{"formula": "SrPt2Ga2", "space_group": "I4/mmm", "property": "optical response and colour of a metal", "method": {"name": "r²SCAN", "program": "dft", "known_error": "In our tests on 21 metals, its reflectance near 633 nm missed the measured one by 4 percentage points in the median, but by 19 to 28 in copper, TiN and AuAl₂, and in an earlier test by 38 in VN."}, "notes": ["The spectrum is that of independent particles, without local fields or spin–orbit coupling. The free electrons' damping isn't calculated, but taken as 0.1 eV. The transitions between bands are smeared by 0.1 eV, and their lifetimes, which would smooth peaks and dips, are left out.", "A reflectance is a flat surface's at normal incidence, and the colour is that of its mirror reflection in daylight. They and ε are means over polarisations. The film is free-standing and has that mean ε, and the sunlight is AM1.5G. The sphere is far smaller than the wavelength, and a value for a range is a mean over photon energy.", "The lowest plasmon is taken as the first energy at which ε₁ rises through zero with an ε₂ under 2, or under 5 if that zero is sharp. The strongest peak of energy loss can lie far higher. Over 8 eV ε₁ often grazes zero, so the plasmon can be many eV wide, and another zero could have counted. Its energy hasn't been tested against measurement."], "caution": "The crystal's structure or ground state is in some doubt; see the notes after the results.", "structure": {"cell": {"a": 4.201, "c": 11.036}, "sites": [["Sr", "2a", 0, 0, 0], ["Pt", "4d", 0, 0.5, 0.25], ["Ga", "4e", 0, 0, 0.3768]], "relaxed_in": "r²SCAN", "starting_structure": "a calculated one from the Alexandria database"}, "values": {"unscreened_plasma_energy_of_free_electrons_eV": 4.18, "least_unscreened_plasma_energy_over_polarisations_eV": 3.65, "polarisation_of_plasmon_and_onset": "along c", "lowest_plasmon_eV": 13.89, "interband_onset_eV": null, "reflectance_percent": {"450 nm": 49, "550 nm": 64, "633 nm": 61, "650 nm": 61}, "permittivity_at_633_nm": {"ε1": -6.8, "ε2": 20}, "interband_ε2": {"0.5 eV": 65, "0.75 eV": 50, "1 eV": 37, "1.25 eV": 26, "1.5 eV": 20, "2 eV": 19, "3 eV": 6.4, "5 eV": 5.3}, "plasmonic_quality_−ε1/ε2_at_633_nm": 0.34, "colour_CIELAB": {"L*": 83, "a*": -6, "b*": 12, "C*": 14}, "sunlight_absorbed_by_an_opaque_piece_percent": 37, "daylight_through_a_10_nm_film_percent": 29, "width_of_hyperbolic_range_eV": 0.0, "absorption_of_a_small_sphere_in_water_um2_per_um3": {"400 to 700 nm": 28, "700 to 1350 nm": 5.5}, "mean_interband_ε2_from_800_to_2500_nm": 37}, "ground_state": {"method": "r²SCAN", "program": "dft", "energy_above_hull_meV_per_atom": 64, "magnetic_order": "none"}, "notes_on_the_results": {"notes": ["The free electrons' plasma energy is 4.18 eV (3.7 across c and 5.1 along c). The plasmon is given for light polarised along c, where the crystal conducts best. That polarisation's ε₁ first rises through zero at 2.99 eV, but with an ε₂ of 3.5 that is too damped to count as a plasmon. With such a loss a zero counts only if its width is under a fifth of its energy, and this one's width is 0.96 eV. The lowest zero that is sharp, or has little loss, is the plasmon at 13.89 eV.", "Up to 8 eV, the mean ε₂ of the transitions between bands has a local peak of 7.8 at 4.0 eV. For light polarised along c, the ε₂ of the transitions between bands is already over 1 at 0.3 eV, the lowest energy that is looked at, so no onset is given. A clear window, in which it stays under 1 just above the plasmon, is looked for only where the plasmon lies under 5 eV.", "At 633 nm, depending on the polarisation, it reflects 63% across c and 58% along c, a contrast of 4 points by the unrounded values.", "Between 0.5 and 5 eV, a small sphere of it in water absorbs with its most prominent peak at 2.77 eV, where its cross-section for each volume is 48 μm² per μm³ and ε is −1.9 + 3.9i for the polarisation that absorbs most. By 5 eV that cross-section has risen further, to 74. The sphere's plasmon needs ε₁ near −3.5 and a small ε₂.", "From 5.56 eV to 7.25 eV, ε₁ is negative for one polarisation and positive for another, and that is the widest of several such stretches. But to count as hyperbolic it has to be larger in size than ε₂ in both, and no such range is 0.05 eV wide. Within that stretch it comes nearest at 6.39 eV, where ε is 1.2 + 4.3i across c and −1.4 + 5.0i along c.", "The remaining notes are on the crystal's structure and ground state.", "The crystal lies 64 meV per atom above another structure of this formula, one from Alexandria in space group P4/nmm."]}, "run_times": {"this_property": ["r²SCAN single point with independent-particle optics (5 atoms, 600 k-points, 81 bands, k·p interpolation between the k-points): 70 s on 4 vCPUs (Intel Xeon)."]}}